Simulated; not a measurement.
{"material": "amorphous Ga₂Ge₂O₇ on 4H-SiC", "family": "amorphous insulators on GaN and silicon carbide", "design": {"channel": "4H-SiC", "host": "Ge", "guest": "Ga", "share": 0.5, "nitrogen": 0}, "what": "one periodic stack of amorphous Ga₂Ge₂O₇ and 4H-SiC(0001), with two interfaces", "formula": "Ga20C120Ge20H24O82Si120", "method": "Quenched from the melt with the learned potential PET-MAD, and partly relaxed in r²SCAN with the channel's inner planes held. The barriers use this stack's line-up, HSE06 edges for the channel, and dielectric-dependent PBE0 edges for the vibrating glass. The channel is two mirrored halves, whose backs are capped with hydrogen and face each other across a gap.", "check_against_measurements": {"summary": "Barriers for holes were compared with 18 photoemission values from three groups, mostly of simple oxides on GaN. A change of insulator within one group's values was 0.63 eV off, against 1.03 eV for predicting no change, but among the metal oxides alone it was hardly better than predicting no change. Barriers for electrons failed the same check (1.6 eV off, no better than no change), and oxynitrides, the interface's own dipole and the other properties are unchecked.", "properties": {"barrier for holes": {"bar": "missed, with an error in a change of 0.63 eV, where 0.5 was allowed and predicting no change gives 1.03", "least_change_taken_as_resolved": "0.65 eV"}}, "failed": {"barrier for electrons": "an error in a change of 1.63 eV, against a bar of 0.50 and 1.60 for predicting no change"}}, "known_limit": "Against 12 measured cases on GaN and SiC, ten of this method's conduction edges were within about 0.8 eV, as often high as low. MgO's was about 3 eV too low, and that of an oxide of Al and Ti 1.5 eV too high. So a change in the barrier for electrons between insulators was no better than predicting none.", "caveats": ["By our own rule, a cell is partly crystallised if its cations' strongest Bragg peak is over half a perfect crystal's. Glassy ones have 0.15 to 0.4 of it, and some lie between.", "The hybrid's gaps of these glasses can miss those of real films by about 2 eV either way. Silica's is 9.9 eV against a measured 8.9 (Afanas'ev and Stesmans, 2000), and MgO's barriers on GaN are 2.3 eV for holes and 0.1 for electrons, against a measured 1.2 and 2.8 (Supardan and colleagues, 2019)."], "quench_ps": 13.8, "partly_crystallised": false, "strongest_bragg_peak_of_the_cations": 0.25, "barriers_ev": {"electrons": -0.774, "holes": 3.338}, "r2scan_gap_at_one_k_point_ev": 0.955, "largest_force_left_ev_angstrom": 0.065, "structure_from_learned_potential": {"lattice_angstrom": [[9.228, 5.328, 0.0], [-9.228, 5.328, 0.0], [0.0, 0.0, 47.702]], "sites_fractional": [["Si", 0.9966, 0.5012, 0.575], ["Si", 0.1698, 0.8408, 0.5753], ["Si", 0.0021, 0.0058, 0.5727], ["Si", 0.1689, 0.3383, 0.5746], ["Si", 0.3351, 0.6639, 0.577], ["Si", 0.3376, 0.1711, 0.5738], ["Si", 0.506, 0.5066, 0.5733], ["Si", 0.6682, 0.8366, 0.5737], ["Si", 0.4975, 0.0035, 0.5754], ["Si", 0.6686, 0.339, 0.5742], ["Si", 0.8352, 0.6689, 0.574], ["Si", 0.8314, 0.1676, 0.5748], ["C", 0.1684, 0.6692, 0.5636], ["C", 0.3337, 0.0037, 0.5607], ["C", 0.1712, 0.1727, 0.5611], ["C", 0.3361, 0.5026, 0.5612], ["C", 0.4979, 0.8349, 0.5627], ["C", 0.502, 0.3372, 0.561], ["C", 0.6707, 0.6711, 0.5603], ["C", 0.834, 0.0039, 0.5606], ["C", 0.6656, 0.1694, 0.5619], ["C", 0.8342, 0.503, 0.5606], ["C", 0.0017, 0.836, 0.5615], ["C", 0.9999, 0.3355, 0.5619], ["Si", 0.1673, 0.6672, 0.5228], ["Si", 0.3333, 0.0004, 0.5216], ["Si", 0.1679, 0.1681, 0.5216], ["Si", 0.3337, 0.5007, 0.5218], ["Si", 0.4989, 0.8332, 0.5225], ["Si", 0.5002, 0.3337, 0.5215], ["Si", 0.6675, 0.6674, 0.5213], ["Si", 0.8332, 0.0008, 0.5215], ["Si", 0.6663, 0.1669, 0.5221], ["Si", 0.8334, 0.5004, 0.5215], ["Si", 0.0002, 0.8334, 0.5218], ["Si", 0.9998, 0.3336, 0.5221], ["C", 0.1667, 0.5, 0.5086], ["C", 0.3333, 0.8333, 0.5086], ["C", 0.1667, 1.0, 0.5086], ["C", 0.3333, 0.3333, 0.5086], ["C", 0.5, 0.6667, 0.5086], ["C", 0.5, 0.1667, 0.5086], ["C", 0.6667, 0.5, 0.5086], ["C", 0.8333, 0.8333, 0.5086], ["C", 0.6667, 1.0, 0.5086], ["C", 0.8333, 0.3333, 0.5086], ["C", 0.0, 0.6667, 0.5086], ["C", 0.0, 0.1667, 0.5086], ["Si", 0.1667, 0.5, 0.4689], ["Si", 0.3333, 0.8333, 0.4689], ["Si", 0.1667, 1.0, 0.4689], ["Si", 0.3333, 0.3333, 0.4689], ["Si", 0.5, 0.6667, 0.4689], ["Si", 0.5, 0.1667, 0.4689], ["Si", 0.6667, 0.5, 0.4689], ["Si", 0.8333, 0.8333, 0.4689], ["Si", 0.6667, 1.0, 0.4689], ["Si", 0.8333, 0.3333, 0.4689], ["Si", 0.0, 0.6667, 0.4689], ["Si", 0.0, 0.1667, 0.4689], ["C", 0.1667, 0.6667, 0.4557], ["C", 0.3333, 0.0, 0.4557], ["C", 0.1667, 0.1667, 0.4557], ["C", 0.3333, 0.5, 0.4557], ["C", 0.5, 0.8333, 0.4557], ["C", 0.5, 0.3333, 0.4557], ["C", 0.6667, 0.6667, 0.4557], ["C", 0.8333, 0.0, 0.4557], ["C", 0.6667, 0.1667, 0.4557], ["C", 0.8333, 0.5, 0.4557], ["C", 0.0, 0.8333, 0.4557], ["C", 0.0, 0.3333, 0.4557], ["Si", 0.1667, 0.6667, 0.4161], ["Si", 0.3333, 0.0, 0.4161], ["Si", 0.1667, 0.1667, 0.4161], ["Si", 0.3333, 0.5, 0.4161], ["Si", 0.5, 0.8333, 0.4161], ["Si", 0.5, 0.3333, 0.4161], ["Si", 0.6667, 0.6667, 0.4161], ["Si", 0.8333, 0.0, 0.4161], ["Si", 0.6667, 0.1667, 0.4161], ["Si", 0.8333, 0.5, 0.4161], ["Si", 0.0, 0.8333, 0.4161], ["Si", 0.0, 0.3333, 0.4161], ["C", 1.0, 0.5, 0.4031], ["C", 0.1667, 0.8333, 0.4031], ["C", 0.0, 0.0, 0.4031], ["C", 0.1667, 0.3333, 0.4031], ["C", 0.3333, 0.6667, 0.4031], ["C", 0.3333, 0.1667, 0.4031], ["C", 0.5, 0.5, 0.4031], ["C", 0.6667, 0.8333, 0.4031], ["C", 0.5, 1.0, 0.4031], ["C", 0.6667, 0.3333, 0.4031], ["C", 0.8333, 0.6667, 0.4031], ["C", 0.8333, 0.1667, 0.4031], ["Si", 1.0, 0.5, 0.3634], ["Si", 0.1667, 0.8333, 0.3634], ["Si", 0.0, 0.0, 0.3634], ["Si", 0.1667, 0.3333, 0.3634], ["Si", 0.3333, 0.6667, 0.3634], ["Si", 0.3333, 0.1667, 0.3634], ["Si", 0.5, 0.5, 0.3634], ["Si", 0.6667, 0.8333, 0.3634], ["Si", 0.5, 1.0, 0.3634], ["Si", 0.6667, 0.3333, 0.3634], ["Si", 0.8333, 0.6667, 0.3634], ["Si", 0.8333, 0.1667, 0.3634], ["C", 0.1667, 0.6667, 0.3501], ["C", 0.3333, 0.0, 0.3501], ["C", 0.1667, 0.1667, 0.3501], ["C", 0.3333, 0.5, 0.3501], ["C", 0.5, 0.8333, 0.3501], ["C", 0.5, 0.3333, 0.3501], ["C", 0.6667, 0.6667, 0.3501], ["C", 0.8333, 0.0, 0.3501], ["C", 0.6667, 0.1667, 0.3501], ["C", 0.8333, 0.5, 0.3501], ["C", 0.0, 0.8333, 0.3501], ["C", 0.0, 0.3333, 0.3501], ["H", 0.1667, 0.6667, 0.3277], ["H", 0.3333, 0.0, 0.3277], ["H", 0.1667, 0.1667, 0.3277], ["H", 0.3333, 0.5, 0.3277], ["H", 0.5, 0.8333, 0.3277], ["H", 0.5, 0.3333, 0.3277], ["H", 0.6667, 0.6667, 0.3277], ["H", 0.8333, 0.0, 0.3277], ["H", 0.6667, 0.1667, 0.3277], ["H", 0.8333, 0.5, 0.3277], ["H", 0.0, 0.8333, 0.3277], ["H", 0.0, 0.3333, 0.3277], ["Si", 0.9965, 0.4991, 0.0006], ["Si", 0.1656, 0.8356, 0.9985], ["Si", 0.9986, 0.0011, 0.9992], ["Si", 0.1646, 0.3359, 0.0006], ["Si", 0.3335, 0.6692, 0.9988], ["Si", 0.3325, 0.1685, 0.0003], ["Si", 0.495, 0.5, 0.0001], ["Si", 0.6662, 0.8347, 0.9991], ["Si", 0.4982, 0.9991, 0.999], ["Si", 0.6578, 0.3314, 0.0002], ["Si", 0.8334, 0.6651, 0.9983], ["Si", 0.8331, 0.1688, 0.9994], ["C", 0.1642, 0.6675, 0.012], ["C", 0.3323, 0.0018, 0.0127], ["C", 0.1662, 0.1685, 0.0129], ["C", 0.3312, 0.5019, 0.0132], ["C", 0.4992, 0.8341, 0.0135], ["C", 0.4958, 0.3338, 0.0137], ["C", 0.6661, 0.6659, 0.012], ["C", 0.8332, 0.0023, 0.0125], ["C", 0.665, 0.1678, 0.0122], ["C", 0.8289, 0.4973, 0.0128], ["C", 0.9978, 0.833, 0.0125], ["C", 0.998, 0.3343, 0.0139], ["Si", 0.1665, 0.6672, 0.0521], ["Si", 0.333, 0.0001, 0.0523], ["Si", 0.1667, 0.1668, 0.0526], ["Si", 0.3332, 0.5008, 0.0526], ["Si", 0.4998, 0.8334, 0.0524], ["Si", 0.4991, 0.3332, 0.053], ["Si", 0.6668, 0.6668, 0.052], ["Si", 0.8332, 0.0003, 0.0523], ["Si", 0.6664, 0.1666, 0.0523], ["Si", 0.8325, 0.4995, 0.0526], ["Si", 0.9994, 0.8331, 0.0521], ["Si", 0.9996, 0.3334, 0.053], ["C", 0.1667, 0.5, 0.0659], ["C", 0.3333, 0.8333, 0.0659], ["C", 0.1667, 1.0, 0.0659], ["C", 0.3333, 0.3333, 0.0659], ["C", 0.5, 0.6667, 0.0659], ["C", 0.5, 0.1667, 0.0659], ["C", 0.6667, 0.5, 0.0659], ["C", 0.8333, 0.8333, 0.0659], ["C", 0.6667, 1.0, 0.0659], ["C", 0.8333, 0.3333, 0.0659], ["C", 0.0, 0.6667, 0.0659], ["C", 0.0, 0.1667, 0.0659], ["Si", 0.1667, 0.5, 0.1056], ["Si", 0.3333, 0.8333, 0.1056], ["Si", 0.1667, 1.0, 0.1056], ["Si", 0.3333, 0.3333, 0.1056], ["Si", 0.5, 0.6667, 0.1056], ["Si", 0.5, 0.1667, 0.1056], ["Si", 0.6667, 0.5, 0.1056], ["Si", 0.8333, 0.8333, 0.1056], ["Si", 0.6667, 1.0, 0.1056], ["Si", 0.8333, 0.3333, 0.1056], ["Si", 0.0, 0.6667, 0.1056], ["Si", 0.0, 0.1667, 0.1056], ["C", 0.1667, 0.6667, 0.1188], ["C", 0.3333, 0.0, 0.1188], ["C", 0.1667, 0.1667, 0.1188], ["C", 0.3333, 0.5, 0.1188], ["C", 0.5, 0.8333, 0.1188], ["C", 0.5, 0.3333, 0.1188], ["C", 0.6667, 0.6667, 0.1188], ["C", 0.8333, 0.0, 0.1188], ["C", 0.6667, 0.1667, 0.1188], ["C", 0.8333, 0.5, 0.1188], ["C", 0.0, 0.8333, 0.1188], ["C", 0.0, 0.3333, 0.1188], ["Si", 0.1667, 0.6667, 0.1584], ["Si", 0.3333, 0.0, 0.1584], ["Si", 0.1667, 0.1667, 0.1584], ["Si", 0.3333, 0.5, 0.1584], ["Si", 0.5, 0.8333, 0.1584], ["Si", 0.5, 0.3333, 0.1584], ["Si", 0.6667, 0.6667, 0.1584], ["Si", 0.8333, 0.0, 0.1584], ["Si", 0.6667, 0.1667, 0.1584], ["Si", 0.8333, 0.5, 0.1584], ["Si", 0.0, 0.8333, 0.1584], ["Si", 0.0, 0.3333, 0.1584], ["C", 1.0, 0.5, 0.1714], ["C", 0.1667, 0.8333, 0.1714], ["C", 0.0, 0.0, 0.1714], ["C", 0.1667, 0.3333, 0.1714], ["C", 0.3333, 0.6667, 0.1714], ["C", 0.3333, 0.1667, 0.1714], ["C", 0.5, 0.5, 0.1714], ["C", 0.6667, 0.8333, 0.1714], ["C", 0.5, 1.0, 0.1714], ["C", 0.6667, 0.3333, 0.1714], ["C", 0.8333, 0.6667, 0.1714], ["C", 0.8333, 0.1667, 0.1714], ["Si", 1.0, 0.5, 0.2111], ["Si", 0.1667, 0.8333, 0.2111], ["Si", 0.0, 0.0, 0.2111], ["Si", 0.1667, 0.3333, 0.2111], ["Si", 0.3333, 0.6667, 0.2111], ["Si", 0.3333, 0.1667, 0.2111], ["Si", 0.5, 0.5, 0.2111], ["Si", 0.6667, 0.8333, 0.2111], ["Si", 0.5, 1.0, 0.2111], ["Si", 0.6667, 0.3333, 0.2111], ["Si", 0.8333, 0.6667, 0.2111], ["Si", 0.8333, 0.1667, 0.2111], ["C", 0.1667, 0.6667, 0.2244], ["C", 0.3333, 0.0, 0.2244], ["C", 0.1667, 0.1667, 0.2244], ["C", 0.3333, 0.5, 0.2244], ["C", 0.5, 0.8333, 0.2244], ["C", 0.5, 0.3333, 0.2244], ["C", 0.6667, 0.6667, 0.2244], ["C", 0.8333, 0.0, 0.2244], ["C", 0.6667, 0.1667, 0.2244], ["C", 0.8333, 0.5, 0.2244], ["C", 0.0, 0.8333, 0.2244], ["C", 0.0, 0.3333, 0.2244], ["H", 0.1667, 0.6667, 0.2468], ["H", 0.3333, 0.0, 0.2468], ["H", 0.1667, 0.1667, 0.2468], ["H", 0.3333, 0.5, 0.2468], ["H", 0.5, 0.8333, 0.2468], ["H", 0.5, 0.3333, 0.2468], ["H", 0.6667, 0.6667, 0.2468], ["H", 0.8333, 0.0, 0.2468], ["H", 0.6667, 0.1667, 0.2468], ["H", 0.8333, 0.5, 0.2468], ["H", 0.0, 0.8333, 0.2468], ["H", 0.0, 0.3333, 0.2468], ["Ge", 0.0164, 0.0433, 0.6414], ["O", 0.7243, 0.9376, 0.7166], ["O", 0.0106, 0.0093, 0.9654], ["O", 0.1861, 0.7436, 0.7006], ["Ge", 0.2698, 0.4834, 0.6341], ["O", 0.3621, 0.5884, 0.7365], ["O", 0.0636, 0.3557, 0.755], ["O", 0.8478, 0.187, 0.9649], ["O", 0.1501, 0.0063, 0.9108], ["O", 0.385, 0.2597, 0.8166], ["O", 0.2139, 0.5975, 0.7896], ["Ga", 0.5068, 0.3675, 0.6307], ["O", 0.7152, 0.0384, 0.8166], ["O", 0.426, 0.0178, 0.8236], ["Ge", 0.4735, 0.3477, 0.945], ["O", 0.2056, 0.2624, 0.7056], ["Ga", 0.3902, 0.6564, 0.7726], ["O", 0.1697, 0.3454, 0.6089], ["Ga", 0.6525, 0.3061, 0.6798], ["O", 0.4998, 0.995, 0.9652], ["O", 0.1809, 0.8674, 0.6095], ["O", 0.784, 0.8752, 0.7771], ["O", 0.663, 0.2808, 0.8215], ["Ga", 0.429, 0.3666, 0.784], ["O", 0.6527, 0.4483, 0.7043], ["Ga", 0.5011, 0.8363, 0.9503], ["O", 0.6711, 0.3608, 0.6086], ["O", 0.1933, 0.5261, 0.6621], ["O", 0.7128, 0.2274, 0.7068], ["O", 0.6342, 0.3374, 0.9651], ["Ge", 0.3314, 0.0057, 0.6281], ["O", 0.4695, 0.9512, 0.7171], ["Ga", 0.7658, 0.4222, 0.7934], ["O", 0.3575, 0.3949, 0.6508], ["Ge", 0.902, 0.3397, 0.7362], ["Ge", 0.0886, 0.5798, 0.6817], ["O", 0.1524, 0.3418, 0.9664], ["O", 0.609, 0.6899, 0.6635], ["O", 0.8255, 0.3773, 0.9188], ["Ga", 0.7377, 0.3581, 0.8856], ["O", 0.8669, 0.2736, 0.8672], ["O", 0.1832, 0.0702, 0.6529], ["O", 0.7826, 0.1608, 0.7502], ["Ga", 0.8028, 0.4853, 0.9455], ["O", 0.4761, 0.2404, 0.6618], ["O", 0.334, 0.6389, 0.6113], ["Ge", 0.8277, 0.9525, 0.8104], ["O", 0.3682, 0.3048, 0.9133], ["O", 0.6961, 0.5033, 0.6514], ["O", 0.4886, 0.8536, 0.7801], ["Ga", 0.7072, 0.7165, 0.6288], ["O", 0.8414, 0.6487, 0.9644], ["Ga", 0.2995, 0.2263, 0.6764], ["O", 0.3414, 0.6776, 0.965], ["O", 0.5452, 0.6037, 0.8728], ["Ge", 0.4754, 0.1888, 0.8393], ["O", 0.4746, 0.4821, 0.9658], ["Ge", 0.6823, 0.6, 0.894], ["Ge", 0.0982, 0.4155, 0.7926], ["Ga", 0.6968, 0.6699, 0.7882], ["O", 0.4564, 0.7755, 0.8379], ["O", 0.0676, 0.3641, 0.9155], ["O", 0.8319, 0.66, 0.6091], ["O", 0.2855, 0.1358, 0.8586], ["Ge", 0.5965, 0.7602, 0.8533], ["O", 0.9195, 0.3624, 0.8044], ["Ge", 0.2387, 0.1655, 0.8928], ["O", 0.996, 0.0516, 0.8237], ["O", 0.524, 0.5178, 0.6076], ["O", 0.8542, 0.4563, 0.7535], ["O", 0.0153, 0.023, 0.6058], ["Ga", 0.7981, 0.2272, 0.831], ["O", 0.5892, 0.3608, 0.7696], ["Ga", 0.1888, 0.1154, 0.7324], ["O", 0.0038, 0.4319, 0.7057], ["Ge", 0.7296, 0.9062, 0.9057], ["O", 0.8064, 0.5996, 0.802], ["O", 0.8296, 0.789, 0.7], ["O", 0.9808, 0.4815, 0.9651], ["O", 0.6901, 0.018, 0.6639], ["O", 0.3365, 0.1763, 0.9643], ["Ga", 0.241, 0.4004, 0.7339], ["O", 0.862, 0.8823, 0.65], ["Ga", 0.7332, 0.8811, 0.679], ["O", 0.6628, 0.8382, 0.9654], ["Ga", 0.701, 0.4834, 0.7415], ["O", 0.1179, 0.2193, 0.8738], ["O", 0.2915, 0.2807, 0.756], ["O", 0.3607, 0.1773, 0.6091], ["Ga", 0.1529, 0.9925, 0.9483], ["O", 0.988, 0.1837, 0.6537], ["Ge", 0.8444, 0.4961, 0.6322], ["O", 0.72, 0.9242, 0.8687], ["O", 0.5532, 0.8552, 0.9138], ["Ga", 0.837, 0.8569, 0.7374], ["Ga", 0.7086, 0.6159, 0.6843], ["O", 0.0257, 0.9762, 0.745], ["O", 0.1844, 0.3393, 0.8106], ["Ge", 0.0014, 0.336, 0.9499], ["Ge", 0.6566, 0.0562, 0.723], ["O", 0.2924, 0.0701, 0.706], ["O", 0.6325, 0.4737, 0.9225], ["O", 0.4811, 0.0097, 0.6094], ["O", 0.5601, 0.2191, 0.8722], ["O", 0.3576, 0.9416, 0.6598], ["Ge", 0.972, 0.2303, 0.8908], ["O", 0.714, 0.7755, 0.8251], ["O", 0.6699, 0.8315, 0.6071], ["O", 0.7832, 0.774, 0.9084], ["O", 0.7919, 0.3169, 0.6526], ["O", 0.9761, 0.4952, 0.6091], ["Ge", 0.8164, 0.1646, 0.645], ["Ge", 0.5063, 0.9181, 0.8137], ["O", 0.9664, 0.6028, 0.6606], ["O", 0.4913, 0.5636, 0.7883], ["O", 0.7735, 0.5372, 0.8735], ["O", 0.8748, 0.0803, 0.9122], ["Ge", 0.322, 0.9253, 0.6961], ["Ga", 0.1823, 0.1966, 0.8328], ["O", 0.8179, 0.1601, 0.6085], ["O", 0.1713, 0.8498, 0.9645], ["O", 0.7216, 0.6591, 0.7484]]}, "structure_after_r2scan": {"lattice_angstrom": [[9.228, 5.328, 0.0], [-9.228, 5.328, 0.0], [0.0, 0.0, 47.702]], "sites_fractional": [["Si", 0.9969, 0.498, 0.5749], ["Si", 0.1694, 0.8377, 0.5751], ["Si", 0.0022, 0.0028, 0.5725], ["Si", 0.1683, 0.3349, 0.5743], ["Si", 0.335, 0.6615, 0.5768], ["Si", 0.3363, 0.1677, 0.5734], ["Si", 0.5057, 0.5041, 0.5732], ["Si", 0.6679, 0.8344, 0.5741], ["Si", 0.498, 0.001, 0.5753], ["Si", 0.6686, 0.3354, 0.5739], ["Si", 0.8352, 0.6659, 0.5741], ["Si", 0.8311, 0.1636, 0.5755], ["C", 0.1681, 0.6665, 0.5637], ["C", 0.3337, 0.001, 0.5607], ["C", 0.1704, 0.1698, 0.561], ["C", 0.3359, 0.5, 0.5613], ["C", 0.4984, 0.8329, 0.5628], ["C", 0.5018, 0.3348, 0.5611], ["C", 0.6706, 0.669, 0.5607], ["C", 0.8339, 0.0013, 0.561], ["C", 0.6667, 0.1668, 0.5621], ["C", 0.8343, 0.5006, 0.5607], ["C", 0.0011, 0.8331, 0.5616], ["C", 0.999, 0.332, 0.5623], ["Si", 0.1673, 0.6667, 0.5226], ["Si", 0.3332, 0.9999, 0.5215], ["Si", 0.1678, 0.1677, 0.5214], ["Si", 0.3338, 0.5002, 0.5217], ["Si", 0.499, 0.8329, 0.5224], ["Si", 0.5001, 0.3334, 0.5214], ["Si", 0.6676, 0.6672, 0.5214], ["Si", 0.8331, 0.0004, 0.5216], ["Si", 0.6667, 0.1665, 0.5221], ["Si", 0.8335, 0.5001, 0.5214], ["Si", 1.0, 0.8327, 0.5217], ["Si", 0.9994, 0.3327, 0.5221], ["C", 0.1667, 0.5, 0.5086], ["C", 0.3333, 0.8333, 0.5086], ["C", 0.1667, 1.0, 0.5086], ["C", 0.3333, 0.3333, 0.5086], ["C", 0.5, 0.6667, 0.5086], ["C", 0.5, 0.1667, 0.5086], ["C", 0.6667, 0.5, 0.5086], ["C", 0.8333, 0.8333, 0.5086], ["C", 0.6667, 1.0, 0.5086], ["C", 0.8333, 0.3333, 0.5086], ["C", 0.0, 0.6667, 0.5086], ["C", 0.0, 0.1667, 0.5086], ["Si", 0.1667, 0.5, 0.4689], ["Si", 0.3333, 0.8333, 0.4689], ["Si", 0.1667, 1.0, 0.4689], ["Si", 0.3333, 0.3333, 0.4689], ["Si", 0.5, 0.6667, 0.4689], ["Si", 0.5, 0.1667, 0.4689], ["Si", 0.6667, 0.5, 0.4689], ["Si", 0.8333, 0.8333, 0.4689], ["Si", 0.6667, 1.0, 0.4689], ["Si", 0.8333, 0.3333, 0.4689], ["Si", 0.0, 0.6667, 0.4689], ["Si", 0.0, 0.1667, 0.4689], ["C", 0.1667, 0.6667, 0.4557], ["C", 0.3333, 0.0, 0.4557], ["C", 0.1667, 0.1667, 0.4557], ["C", 0.3333, 0.5, 0.4557], ["C", 0.5, 0.8333, 0.4557], ["C", 0.5, 0.3333, 0.4557], ["C", 0.6667, 0.6667, 0.4557], ["C", 0.8333, 0.0, 0.4557], ["C", 0.6667, 0.1667, 0.4557], ["C", 0.8333, 0.5, 0.4557], ["C", 0.0, 0.8333, 0.4557], ["C", 0.0, 0.3333, 0.4557], ["Si", 0.1667, 0.6667, 0.4161], ["Si", 0.3333, 0.0, 0.4161], ["Si", 0.1667, 0.1667, 0.4161], ["Si", 0.3333, 0.5, 0.4161], ["Si", 0.5, 0.8333, 0.4161], ["Si", 0.5, 0.3333, 0.4161], ["Si", 0.6667, 0.6667, 0.4161], ["Si", 0.8333, 0.0, 0.4161], ["Si", 0.6667, 0.1667, 0.4161], ["Si", 0.8333, 0.5, 0.4161], ["Si", 0.0, 0.8333, 0.4161], ["Si", 0.0, 0.3333, 0.4161], ["C", 1.0, 0.5, 0.4031], ["C", 0.1667, 0.8333, 0.4031], ["C", 0.0, 0.0, 0.4031], ["C", 0.1667, 0.3333, 0.4031], ["C", 0.3333, 0.6667, 0.4031], ["C", 0.3333, 0.1667, 0.4031], ["C", 0.5, 0.5, 0.4031], ["C", 0.6667, 0.8333, 0.4031], ["C", 0.5, 1.0, 0.4031], ["C", 0.6667, 0.3333, 0.4031], ["C", 0.8333, 0.6667, 0.4031], ["C", 0.8333, 0.1667, 0.4031], ["Si", 1.0, 0.5, 0.3634], ["Si", 0.1667, 0.8333, 0.3634], ["Si", 0.0, 0.0, 0.3634], ["Si", 0.1667, 0.3333, 0.3634], ["Si", 0.3333, 0.6667, 0.3634], ["Si", 0.3333, 0.1667, 0.3634], ["Si", 0.5, 0.5, 0.3634], ["Si", 0.6667, 0.8333, 0.3634], ["Si", 0.5, 1.0, 0.3634], ["Si", 0.6667, 0.3333, 0.3634], ["Si", 0.8333, 0.6667, 0.3634], ["Si", 0.8333, 0.1667, 0.3634], ["C", 0.1667, 0.6667, 0.3501], ["C", 0.3333, 0.0, 0.3501], ["C", 0.1667, 0.1667, 0.3501], ["C", 0.3333, 0.5, 0.3501], ["C", 0.5, 0.8333, 0.3501], ["C", 0.5, 0.3333, 0.3501], ["C", 0.6667, 0.6667, 0.3501], ["C", 0.8333, 0.0, 0.3501], ["C", 0.6667, 0.1667, 0.3501], ["C", 0.8333, 0.5, 0.3501], ["C", 0.0, 0.8333, 0.3501], ["C", 0.0, 0.3333, 0.3501], ["H", 0.1667, 0.6667, 0.3277], ["H", 0.3333, 0.0, 0.3277], ["H", 0.1667, 0.1667, 0.3277], ["H", 0.3333, 0.5, 0.3277], ["H", 0.5, 0.8333, 0.3277], ["H", 0.5, 0.3333, 0.3277], ["H", 0.6667, 0.6667, 0.3277], ["H", 0.8333, 0.0, 0.3277], ["H", 0.6667, 0.1667, 0.3277], ["H", 0.8333, 0.5, 0.3277], ["H", 0.0, 0.8333, 0.3277], ["H", 0.0, 0.3333, 0.3277], ["Si", 0.9974, 0.4972, 0.0012], ["Si", 0.1656, 0.8331, 0.9992], ["Si", 0.999, 0.9993, 0.9995], ["Si", 0.1646, 0.3341, 0.0008], ["Si", 0.3339, 0.6672, 0.9991], ["Si", 0.3325, 0.1662, 0.001], ["Si", 0.4953, 0.498, 0.0001], ["Si", 0.6669, 0.8328, 0.9994], ["Si", 0.4983, 0.9971, 0.9992], ["Si", 0.6583, 0.3287, 0.0011], ["Si", 0.8335, 0.6628, 0.9986], ["Si", 0.8331, 0.1665, 0.9998], ["C", 0.1647, 0.6655, 0.0122], ["C", 0.3327, 0.9997, 0.013], ["C", 0.1663, 0.167, 0.013], ["C", 0.3316, 0.5001, 0.0132], ["C", 0.4997, 0.8324, 0.0135], ["C", 0.4963, 0.3322, 0.0139], ["C", 0.6662, 0.6642, 0.0119], ["C", 0.8333, 0.0002, 0.0126], ["C", 0.665, 0.1654, 0.0125], ["C", 0.8295, 0.4954, 0.013], ["C", 0.9977, 0.8311, 0.0127], ["C", 0.9981, 0.3324, 0.014], ["Si", 0.1665, 0.6667, 0.0523], ["Si", 0.3331, 0.9997, 0.0525], ["Si", 0.1667, 0.1666, 0.0527], ["Si", 0.3333, 0.5005, 0.0526], ["Si", 0.4999, 0.833, 0.0525], ["Si", 0.499, 0.333, 0.0532], ["Si", 0.6667, 0.6664, 0.0521], ["Si", 0.8333, 1.0, 0.0523], ["Si", 0.6664, 0.1661, 0.0525], ["Si", 0.8326, 0.4992, 0.0527], ["Si", 0.9992, 0.8327, 0.0522], ["Si", 0.9995, 0.333, 0.0531], ["C", 0.1667, 0.5, 0.0659], ["C", 0.3333, 0.8333, 0.0659], ["C", 0.1667, 1.0, 0.0659], ["C", 0.3333, 0.3333, 0.0659], ["C", 0.5, 0.6667, 0.0659], ["C", 0.5, 0.1667, 0.0659], ["C", 0.6667, 0.5, 0.0659], ["C", 0.8333, 0.8333, 0.0659], ["C", 0.6667, 1.0, 0.0659], ["C", 0.8333, 0.3333, 0.0659], ["C", 0.0, 0.6667, 0.0659], ["C", 0.0, 0.1667, 0.0659], ["Si", 0.1667, 0.5, 0.1056], ["Si", 0.3333, 0.8333, 0.1056], ["Si", 0.1667, 1.0, 0.1056], ["Si", 0.3333, 0.3333, 0.1056], ["Si", 0.5, 0.6667, 0.1056], ["Si", 0.5, 0.1667, 0.1056], ["Si", 0.6667, 0.5, 0.1056], ["Si", 0.8333, 0.8333, 0.1056], ["Si", 0.6667, 1.0, 0.1056], ["Si", 0.8333, 0.3333, 0.1056], ["Si", 0.0, 0.6667, 0.1056], ["Si", 0.0, 0.1667, 0.1056], ["C", 0.1667, 0.6667, 0.1188], ["C", 0.3333, 0.0, 0.1188], ["C", 0.1667, 0.1667, 0.1188], ["C", 0.3333, 0.5, 0.1188], ["C", 0.5, 0.8333, 0.1188], ["C", 0.5, 0.3333, 0.1188], ["C", 0.6667, 0.6667, 0.1188], ["C", 0.8333, 0.0, 0.1188], ["C", 0.6667, 0.1667, 0.1188], ["C", 0.8333, 0.5, 0.1188], ["C", 0.0, 0.8333, 0.1188], ["C", 0.0, 0.3333, 0.1188], ["Si", 0.1667, 0.6667, 0.1584], ["Si", 0.3333, 0.0, 0.1584], ["Si", 0.1667, 0.1667, 0.1584], ["Si", 0.3333, 0.5, 0.1584], ["Si", 0.5, 0.8333, 0.1584], ["Si", 0.5, 0.3333, 0.1584], ["Si", 0.6667, 0.6667, 0.1584], ["Si", 0.8333, 0.0, 0.1584], ["Si", 0.6667, 0.1667, 0.1584], ["Si", 0.8333, 0.5, 0.1584], ["Si", 0.0, 0.8333, 0.1584], ["Si", 0.0, 0.3333, 0.1584], ["C", 1.0, 0.5, 0.1714], ["C", 0.1667, 0.8333, 0.1714], ["C", 0.0, 0.0, 0.1714], ["C", 0.1667, 0.3333, 0.1714], ["C", 0.3333, 0.6667, 0.1714], ["C", 0.3333, 0.1667, 0.1714], ["C", 0.5, 0.5, 0.1714], ["C", 0.6667, 0.8333, 0.1714], ["C", 0.5, 1.0, 0.1714], ["C", 0.6667, 0.3333, 0.1714], ["C", 0.8333, 0.6667, 0.1714], ["C", 0.8333, 0.1667, 0.1714], ["Si", 1.0, 0.5, 0.2111], ["Si", 0.1667, 0.8333, 0.2111], ["Si", 0.0, 0.0, 0.2111], ["Si", 0.1667, 0.3333, 0.2111], ["Si", 0.3333, 0.6667, 0.2111], ["Si", 0.3333, 0.1667, 0.2111], ["Si", 0.5, 0.5, 0.2111], ["Si", 0.6667, 0.8333, 0.2111], ["Si", 0.5, 1.0, 0.2111], ["Si", 0.6667, 0.3333, 0.2111], ["Si", 0.8333, 0.6667, 0.2111], ["Si", 0.8333, 0.1667, 0.2111], ["C", 0.1667, 0.6667, 0.2244], ["C", 0.3333, 0.0, 0.2244], ["C", 0.1667, 0.1667, 0.2244], ["C", 0.3333, 0.5, 0.2244], ["C", 0.5, 0.8333, 0.2244], ["C", 0.5, 0.3333, 0.2244], ["C", 0.6667, 0.6667, 0.2244], ["C", 0.8333, 0.0, 0.2244], ["C", 0.6667, 0.1667, 0.2244], ["C", 0.8333, 0.5, 0.2244], ["C", 0.0, 0.8333, 0.2244], ["C", 0.0, 0.3333, 0.2244], ["H", 0.1667, 0.6667, 0.2468], ["H", 0.3333, 0.0, 0.2468], ["H", 0.1667, 0.1667, 0.2468], ["H", 0.3333, 0.5, 0.2468], ["H", 0.5, 0.8333, 0.2468], ["H", 0.5, 0.3333, 0.2468], ["H", 0.6667, 0.6667, 0.2468], ["H", 0.8333, 0.0, 0.2468], ["H", 0.6667, 0.1667, 0.2468], ["H", 0.8333, 0.5, 0.2468], ["H", 0.0, 0.8333, 0.2468], ["H", 0.0, 0.3333, 0.2468], ["Ge", 0.0197, 0.0377, 0.6409], ["O", 0.7112, 0.8925, 0.7169], ["O", 0.0125, 0.0068, 0.9656], ["O", 0.1865, 0.7326, 0.7], ["Ge", 0.2718, 0.4786, 0.6331], ["O", 0.3804, 0.5715, 0.7377], ["O", 0.0832, 0.3481, 0.7547], ["O", 0.8474, 0.183, 0.9651], ["O", 0.1564, 0.9974, 0.9116], ["O", 0.397, 0.2389, 0.8167], ["O", 0.2293, 0.5793, 0.791], ["Ga", 0.5045, 0.3565, 0.6293], ["O", 0.7229, 0.0183, 0.8166], ["O", 0.4348, 0.9957, 0.8264], ["Ge", 0.4786, 0.3405, 0.9461], ["O", 0.2155, 0.2491, 0.7058], ["Ga", 0.4059, 0.6406, 0.7735], ["O", 0.1696, 0.3392, 0.6087], ["Ga", 0.6441, 0.2954, 0.6789], ["O", 0.5002, 0.992, 0.9654], ["O", 0.1806, 0.8615, 0.6095], ["O", 0.7962, 0.8539, 0.7776], ["O", 0.6732, 0.2565, 0.8211], ["Ga", 0.4382, 0.347, 0.7843], ["O", 0.6471, 0.4357, 0.7044], ["Ga", 0.502, 0.8337, 0.9507], ["O", 0.6708, 0.3533, 0.6086], ["O", 0.1948, 0.5184, 0.6613], ["O", 0.667, 0.2049, 0.7079], ["O", 0.6356, 0.3318, 0.9658], ["Ge", 0.3315, 0.9998, 0.6275], ["O", 0.4799, 0.9188, 0.7115], ["Ga", 0.7736, 0.3974, 0.7932], ["O", 0.3576, 0.3889, 0.6502], ["Ge", 0.9293, 0.3324, 0.7346], ["Ge", 0.0904, 0.5754, 0.6798], ["O", 0.1512, 0.3398, 0.9666], ["O", 0.6181, 0.6772, 0.6637], ["O", 0.8294, 0.3643, 0.9208], ["Ga", 0.749, 0.3464, 0.887], ["O", 0.8752, 0.2569, 0.8677], ["O", 0.1818, 0.0593, 0.6536], ["O", 0.8311, 0.1447, 0.7341], ["Ga", 0.8072, 0.4789, 0.9469], ["O", 0.4697, 0.2271, 0.66], ["O", 0.3356, 0.6357, 0.6113], ["Ge", 0.8366, 0.934, 0.8106], ["O", 0.3766, 0.2965, 0.9136], ["O", 0.693, 0.4822, 0.6519], ["O", 0.4956, 0.8364, 0.7808], ["Ga", 0.7004, 0.706, 0.6277], ["O", 0.841, 0.6434, 0.9647], ["Ga", 0.3014, 0.2218, 0.6749], ["O", 0.3432, 0.6752, 0.9652], ["O", 0.5541, 0.5854, 0.8728], ["Ge", 0.4869, 0.172, 0.8398], ["O", 0.4764, 0.4767, 0.9658], ["Ge", 0.6916, 0.5866, 0.8947], ["Ge", 0.1128, 0.3972, 0.793], ["Ga", 0.7131, 0.6489, 0.7888], ["O", 0.4672, 0.7529, 0.8375], ["O", 0.0697, 0.3525, 0.9156], ["O", 0.8292, 0.6517, 0.6096], ["O", 0.296, 0.1225, 0.8593], ["Ge", 0.6082, 0.7424, 0.8536], ["O", 0.9328, 0.3377, 0.8045], ["Ge", 0.2491, 0.1549, 0.8935], ["O", 0.0016, 0.0451, 0.8246], ["O", 0.5261, 0.5146, 0.608], ["O", 0.8565, 0.4226, 0.7538], ["O", 0.018, 0.0165, 0.6057], ["Ga", 0.8098, 0.2071, 0.8317], ["O", 0.5988, 0.3426, 0.7701], ["Ga", 0.1982, 0.096, 0.7316], ["O", 0.0005, 0.4273, 0.7034], ["Ge", 0.7324, 0.8926, 0.9066], ["O", 0.8157, 0.5732, 0.8036], ["O", 0.8473, 0.7696, 0.6995], ["O", 0.9814, 0.4778, 0.9654], ["O", 0.7176, 0.0264, 0.6714], ["O", 0.3379, 0.1722, 0.9648], ["Ga", 0.2613, 0.3842, 0.7346], ["O", 0.8631, 0.8791, 0.6495], ["Ga", 0.7473, 0.8601, 0.6805], ["O", 0.6636, 0.836, 0.9656], ["Ga", 0.7071, 0.4569, 0.7407], ["O", 0.1292, 0.2089, 0.8742], ["O", 0.3026, 0.259, 0.756], ["O", 0.3584, 0.1719, 0.6089], ["Ga", 0.1553, 0.9889, 0.9494], ["O", 0.9963, 0.1807, 0.6538], ["Ge", 0.8423, 0.4875, 0.6312], ["O", 0.725, 0.908, 0.8692], ["O", 0.558, 0.8494, 0.9142], ["Ga", 0.8425, 0.8358, 0.7371], ["Ga", 0.7198, 0.6006, 0.6835], ["O", 0.0298, 0.9653, 0.744], ["O", 0.203, 0.321, 0.8098], ["Ge", 0.9997, 0.331, 0.9499], ["Ge", 0.6722, 0.0416, 0.7115], ["O", 0.3035, 0.054, 0.7063], ["O", 0.6384, 0.463, 0.9232], ["O", 0.483, 0.0076, 0.6094], ["O", 0.5727, 0.21, 0.8725], ["O", 0.3551, 0.9274, 0.6583], ["Ge", 0.9811, 0.215, 0.8915], ["O", 0.7297, 0.7581, 0.8259], ["O", 0.6682, 0.8284, 0.6077], ["O", 0.7863, 0.7608, 0.9091], ["O", 0.7931, 0.3076, 0.6533], ["O", 0.9754, 0.4868, 0.6091], ["Ge", 0.8261, 0.1638, 0.6461], ["Ge", 0.5144, 0.8987, 0.8145], ["O", 0.9633, 0.5951, 0.6598], ["O", 0.5063, 0.5459, 0.789], ["O", 0.7873, 0.5259, 0.8749], ["O", 0.8826, 0.0649, 0.9126], ["Ge", 0.3308, 0.9113, 0.6948], ["Ga", 0.1928, 0.1801, 0.8338], ["O", 0.8143, 0.1466, 0.6098], ["O", 0.1711, 0.8448, 0.9652], ["O", 0.7441, 0.6389, 0.7493]]}, "definitions": "The barrier for holes is the channel's valence edge less the insulator's, and that for electrons is the insulator's conduction edge less the channel's. By our own rule, the glass's valence edge passes over one filled level for every 20 anions, which in oxides usually puts it 0.2 to 0.7 eV under the highest, and with nitrogen can put it further. Its conduction edge passes over up to as many empty levels that are spread over fewer than ten atoms.", "run_times": ["r²SCAN and HSE06 on the channel's crystal (8 atoms): 8 s on 16 vCPUs (Intel Xeon).", "melt, quench and vibrations of the glass with PET-MAD, 6 runs (121 atoms): 2,580 to 3,208 s each on 4 vCPUs (AMD EPYC).", "r²SCAN relaxation of the glass in the DFT code, 6 runs (121 atoms): 182 to 1,149 s each on 16 vCPUs (AMD EPYC, Intel Xeon).", "levels of the glass in the DFT code, once with HSE06 and twice with dielectric-dependent PBE0, 6 runs (121 atoms): 630 to 1,525 s each on 16 vCPUs (AMD EPYC, Intel Xeon).", "melt and quench of the insulator on the channel with PET-MAD, 10 runs (290 atoms): 1,014 to 2,062 s each on 16 vCPUs (AMD EPYC, Intel Xeon).", "r²SCAN relaxation of the stack in the DFT code, 10 runs (386 atoms): 185 to 809 s each on 16 vCPUs (Intel Xeon)."]}